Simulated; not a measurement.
{"material": "Ir(001) on ZnTiO₃(0001) (ilmenite structure)", "family": "metal films on oxides and halides", "design": {"metal": "Ir(001)", "substrate": "ZnTiO3(0001)"}, "interface": "Ir(001) on ZnTiO₃(0001) (ilmenite structure)", "metal_structure": "fcc", "model": "A clean film on a clean face, at 0 K. It is strained to a common cell with at least six of its atoms to a layer, and never to a smaller one or a multiple of that, even where the two lattices match, so it usually meets the face at many different sites. The work of adhesion is the work to part them, or twice the metal's surface energy if that is less. The contact angle follows from it by the Young–Dupré equation.", "method": "r²SCAN+rVV10 with PAW at 450 eV, in the DFT code. The learned potential PET-MAD searched for the face's reconstruction and the film's placing, and DFT relaxed the lowest that it found, with the ceramic's lower half held and the film's outer layers rigid. There is no dipole correction. Each material's crystal and surface energy, and an insulator's band edges, were calculated once beforehand, and aren't among this design's timed runs.", "check_against_measurements": {"summary": "The work of adhesion was compared with published wetting, mostly read at second hand (Harding 1970, Ogino 1973, Li 1992, Gladkikh 2015, and others). Nearly all is of liquid drops, whose works were divided by 0.78, the median ratio of the liquids' measured tensions to the calculated surface energies. On 46 pairs, changes were 0.73 J/m² off, against 0.84 for predicting none, but changes of substrate alone were no better than predicting none, and Fe, Co and Ni on silica came out about 1 J/m² too low. So the least change is supported only for a change of metal. A single contact angle, fitted to all pairs, does better, at 0.60. Pairs that reacted in the laboratory were left out, though some are allowed here, such as Ti on MgO. The angle was not scored, and the height and the barrier are unchecked. Three pairs that were found later, on Y₂O₃ and BaTiO₃, were missed by 0.4 to 0.6 J/m², and leave those figures nearly as they are. Only 16 of the listed crystals were compared, so the rest are unchecked, as are films of Sb, Bi and compounds.", "properties": {"work of adhesion": {"bar": "missed, with an error in a change of 0.73 J/m² where at most 0.45 was allowed, and 73% of signs right where 80% were needed", "least_change_taken_as_resolved": "0.8 J/m²"}}, "failed": {"a work of adhesion's change between two substrates": "an error in a change of 0.68 J/m², against a bar of 0.45 and 0.60 for predicting no change"}}, "known_limit": "The work to part is the strained film's, while the metal's surface energy is the unstrained one. The contact angle, the cap on the work of adhesion and any interface energy therefore mix the two, and may be biased where the strain changes the film's area by over 5%, as it does in this cell. The size of that bias wasn't calculated.", "warnings": ["There is no Hubbard U, and no spin unless the metal is a magnet, so electrons that pass to the oxide's cations are poorly described."], "caution": "Some of these results are doubtful; see the notes after them.", "work_of_adhesion_J_per_m2": 1.22, "work_to_part_J_per_m2": 1.22, "work_to_part_before_sides_relax_J_per_m2": 1.98, "work_to_part_by_PET_MAD_J_per_m2": 0.94, "given_back_as_sides_relax_J_per_m2": {"film": 0.39, "ceramic": 0.38}, "contact_angle_degrees": 131, "metal_surface_energy_J_per_m2": 3.55, "ceramic_surface_energy_mean_of_both_faces_J_per_m2": 0.95, "first_layer_above_highest_ceramic_atom_angstrom": 2.06, "first_layer_to_nearest_ceramic_atom": {"Ir–Zn": {"least_angstrom": 2.47, "mean_angstrom": 2.79, "film_atoms": 10, "film_atoms_near_the_least": 6, "near_means_within_angstrom": 0.35}, "Ir–O": {"least_angstrom": 2.09, "mean_angstrom": 2.8, "film_atoms": 10, "film_atoms_near_the_least": 2, "near_means_within_angstrom": 0.35}, "Ir–Ti": {"least_angstrom": 3.34, "mean_angstrom": 3.99, "film_atoms": 10, "film_atoms_near_the_least": 1, "near_means_within_angstrom": 0.35}}, "in_the_top_angstrom_of_a_cell_of_the_bare_face": "1 Zn and 3 O", "area_angstrom2": 66.5, "film_principal_strains": [-0.0303, -0.0669], "angle_as_laid_between_film_shortest_in_plane_bond_and_face_shortest_repeat_degrees": 0.0, "k_mesh": [5, 2, 1], "electron_barrier_with_HSE06_edges_eV": 2.28, "ceramic_HSE06_gap_on_its_mesh_eV": 4.86, "barrier_range_over_the_middle_atoms_eV": 0.28, "barrier_definition": "The bulk's HSE06 conduction edge, lined up on the electrostatic potential at the slab's middle atoms, less the slab's r²SCAN+rVV10 Fermi level. The range is the span of those atoms' line-ups. That span is between single sites of a thin, relaxed slab, and isn't the mean's error. In 173 test designs the innermost atoms alone moved the mean by at most about 0.25 eV.", "bulk_HSE06_and_r2SCAN_edges_seconds_on_16_CPUs": 42, "crystals": ["ZnTiO₃ is indexed in R-3, with a = 5.060 Å, c = 13.821 Å, as DFT relaxed it. It started from the Materials Project's entry mp-14142, which PET-MAD relaxed first."], "structure_relaxed_by_PET_MAD": {"cell_angstrom": [[5.06, 0.0, 0.0], [2.53, 13.145, 0.0], [0.0, 0.0, 26.975]], "elements": ["Zn", "Zn", "Zn", "O", "O", "O", "O", "O", "O", "O", "O", "O", "Ti", "Ti", "Ti", "Ti", "Ti", "Ti", "O", "O", "O", "O", "O", "O", "O", "O", "O", "Zn", "Zn", "Zn", "Zn", "Zn", "Zn", "O", "O", "O", "O", "O", "O", "O", "O", "O", "Ti", "Ti", "Ti", "Ti", "Ti", "Ti", "O", "O", "O", "O", "O", "O", "O", "O", "O", "Zn", "Zn", "Zn", "Ir", "Ir", "Ir", "Ir", "Ir", "Ir", "Ir", "Ir", "Ir", "Ir", "Ir", "Ir", "Ir", "Ir", "Ir", "Ir", "Ir", "Ir", "Ir", "Ir", "Ir", "Ir", "Ir", "Ir", "Ir", "Ir", "Ir", "Ir", "Ir", "Ir", "Ir", "Ir", "Ir", "Ir", "Ir", "Ir", "Ir", "Ir", "Ir", "Ir"], "positions_angstrom": [[0.001, 0.003, 5.5], [2.53, 4.385, 5.5], [5.06, 8.767, 5.5], [0.886, 1.63, 5.746], [3.416, 6.012, 5.746], [5.946, 10.393, 5.746], [5.741, 4.337, 5.747], [3.211, 8.719, 5.747], [5.741, 13.1, 5.747], [3.498, 2.807, 5.749], [6.028, 7.189, 5.749], [3.498, 11.571, 5.749], [2.531, 1.464, 6.578], [5.06, 5.846, 6.578], [2.531, 10.228, 6.578], [5.059, 2.924, 7.065], [2.53, 7.306, 7.065], [5.059, 11.687, 7.065], [1.673, 2.784, 7.934], [4.202, 7.166, 7.934], [6.732, 11.547, 7.934], [4.108, 1.545, 7.933], [1.578, 5.926, 7.933], [4.108, 10.308, 7.933], [1.817, 0.059, 7.935], [4.347, 4.441, 7.935], [1.817, 8.822, 7.935], [0.0, 0.0, 8.788], [2.53, 4.382, 8.788], [5.06, 8.764, 8.788], [2.516, 1.446, 9.52], [5.061, 5.821, 9.528], [2.521, 10.271, 9.528], [3.362, 3.052, 10.397], [5.878, 7.473, 10.369], [3.421, 11.868, 10.383], [0.723, 1.427, 10.41], [3.204, 5.79, 10.349], [5.765, 10.16, 10.405], [0.953, 4.256, 10.392], [3.411, 8.696, 10.396], [6.032, 13.061, 10.372], [5.0, 2.918, 11.288], [2.488, 7.237, 11.234], [5.096, 11.712, 11.29], [7.631, 13.156, 11.715], [2.479, 4.352, 11.731], [4.94, 8.779, 11.655], [4.152, 4.271, 12.507], [6.588, 8.563, 12.733], [4.201, 13.028, 12.625], [1.56, 3.075, 12.754], [4.028, 7.386, 12.496], [6.658, 11.787, 12.525], [4.364, 1.515, 12.54], [1.743, 5.876, 12.5], [4.312, 10.275, 12.521], [2.608, 1.486, 13.277], [4.976, 5.853, 13.265], [2.547, 10.274, 13.248], [6.766, 12.771, 15.667], [9.295, 13.508, 15.414], [9.097, 16.388, 15.212], [9.334, 18.935, 15.377], [8.646, 21.254, 14.686], [9.365, 23.419, 15.676], [6.609, 15.37, 15.58], [6.797, 18.041, 15.618], [11.266, 20.649, 15.421], [11.867, 23.208, 15.526], [5.501, 11.38, 17.602], [8.065, 11.462, 17.598], [8.014, 14.064, 17.596], [7.984, 16.649, 17.555], [8.049, 19.279, 17.618], [8.058, 21.795, 17.279], [10.537, 14.035, 17.605], [10.491, 16.668, 17.512], [10.578, 19.32, 17.601], [10.575, 21.969, 17.621], [6.76, 12.738, 19.558], [9.29, 12.738, 19.558], [9.29, 15.367, 19.558], [9.29, 17.996, 19.558], [9.29, 20.626, 19.558], [9.29, 23.255, 19.558], [6.76, 15.367, 19.558], [6.76, 17.996, 19.558], [11.82, 20.626, 19.558], [11.82, 23.255, 19.558], [5.495, 11.424, 21.475], [8.025, 11.424, 21.475], [8.025, 14.053, 21.475], [8.025, 16.682, 21.475], [8.025, 19.311, 21.475], [8.025, 21.94, 21.475], [10.555, 14.053, 21.475], [10.555, 16.682, 21.475], [10.555, 19.311, 21.475], [10.555, 21.94, 21.475]]}, "structure_relaxed_by_DFT": {"cell_angstrom": [[5.06, 0.0, 0.0], [2.53, 13.145, 0.0], [0.0, 0.0, 26.975]], "elements": ["Zn", "Zn", "Zn", "O", "O", "O", "O", "O", "O", "O", "O", "O", "Ti", "Ti", "Ti", "Ti", "Ti", "Ti", "O", "O", "O", "O", "O", "O", "O", "O", "O", "Zn", "Zn", "Zn", "Zn", "Zn", "Zn", "O", "O", "O", "O", "O", "O", "O", "O", "O", "Ti", "Ti", "Ti", "Ti", "Ti", "Ti", "O", "O", "O", "O", "O", "O", "O", "O", "O", "Zn", "Zn", "Zn", "Ir", "Ir", "Ir", "Ir", "Ir", "Ir", "Ir", "Ir", "Ir", "Ir", "Ir", "Ir", "Ir", "Ir", "Ir", "Ir", "Ir", "Ir", "Ir", "Ir", "Ir", "Ir", "Ir", "Ir", "Ir", "Ir", "Ir", "Ir", "Ir", "Ir", "Ir", "Ir", "Ir", "Ir", "Ir", "Ir", "Ir", "Ir", "Ir", "Ir"], "positions_angstrom": [[0.001, 0.003, 5.5], [2.53, 4.385, 5.5], [5.06, 8.767, 5.5], [0.886, 1.63, 5.746], [3.416, 6.012, 5.746], [5.946, 10.393, 5.746], [5.741, 4.337, 5.747], [3.211, 8.719, 5.747], [5.741, 13.1, 5.747], [3.498, 2.807, 5.749], [6.028, 7.189, 5.749], [3.498, 11.571, 5.749], [2.531, 1.464, 6.578], [5.06, 5.846, 6.578], [2.531, 10.228, 6.578], [5.059, 2.924, 7.065], [2.53, 7.306, 7.065], [5.059, 11.687, 7.065], [1.673, 2.784, 7.934], [4.202, 7.166, 7.934], [6.732, 11.547, 7.934], [4.108, 1.545, 7.933], [1.578, 5.926, 7.933], [4.108, 10.308, 7.933], [1.817, 0.059, 7.935], [4.347, 4.441, 7.935], [1.817, 8.822, 7.935], [0.0, 0.0, 8.788], [2.53, 4.382, 8.788], [5.06, 8.764, 8.788], [2.521, 1.434, 9.492], [5.039, 5.821, 9.519], [2.502, 10.255, 9.52], [3.357, 3.048, 10.346], [5.834, 7.457, 10.382], [3.414, 11.841, 10.367], [0.722, 1.405, 10.354], [3.19, 5.804, 10.36], [5.742, 10.131, 10.411], [0.965, 4.255, 10.342], [3.379, 8.688, 10.429], [6.028, 13.044, 10.342], [5.007, 2.915, 11.225], [2.436, 7.243, 11.268], [5.089, 11.711, 11.28], [7.629, 13.15, 11.676], [2.494, 4.35, 11.681], [4.908, 8.78, 11.671], [4.165, 4.258, 12.426], [6.554, 8.51, 12.688], [4.203, 13.013, 12.576], [1.542, 3.06, 12.686], [3.962, 7.411, 12.583], [6.646, 11.803, 12.49], [4.379, 1.524, 12.463], [1.742, 5.836, 12.498], [4.326, 10.278, 12.566], [2.617, 1.475, 13.161], [4.972, 5.833, 13.206], [2.496, 10.254, 13.167], [6.906, 12.81, 15.506], [9.431, 13.482, 15.283], [8.959, 16.254, 14.977], [9.39, 18.794, 15.24], [8.675, 21.185, 14.686], [9.482, 23.381, 15.563], [6.494, 15.38, 15.362], [6.863, 18.015, 15.478], [11.227, 20.602, 15.138], [12.008, 23.113, 15.378], [5.638, 11.444, 17.41], [8.2, 11.501, 17.374], [8.147, 14.094, 17.449], [8.093, 16.654, 17.388], [8.15, 19.32, 17.433], [8.206, 21.896, 17.318], [10.67, 14.082, 17.45], [10.604, 16.711, 17.391], [10.684, 19.357, 17.397], [10.735, 21.973, 17.388], [6.884, 12.764, 19.405], [9.414, 12.764, 19.405], [9.414, 15.393, 19.405], [9.414, 18.022, 19.405], [9.414, 20.651, 19.405], [9.414, 23.28, 19.405], [6.884, 15.393, 19.405], [6.884, 18.022, 19.405], [11.944, 20.651, 19.405], [11.944, 23.28, 19.405], [5.62, 11.449, 21.322], [8.149, 11.449, 21.322], [8.149, 14.078, 21.322], [8.149, 16.707, 21.322], [8.149, 19.336, 21.322], [8.149, 21.966, 21.322], [10.679, 14.078, 21.322], [10.679, 16.707, 21.322], [10.679, 19.336, 21.322], [10.679, 21.966, 21.322]]}, "notes_on_the_results": {"warnings": ["The ceramic's top, from which the height is taken, is at its highest Zn, and 0.42 Å above the bare face's. Of the atoms in its outer 1 Å, 3 of 3 Zn have risen by 0.38 to 0.42 Å, 2 of 9 O have risen by 0.14 Å and 1 of 9 O has sunk by 0.12 Å. The rest have kept their heights within 0.1 Å."]}, "run_times": ["search of a film's placings with PET-MAD (100 atoms): 88 s on 16 vCPUs (AMD EPYC).", "r²SCAN+rVV10 relaxation of a slab, 5 runs (40 to 100 atoms): 37 to 669 s each on 16 vCPUs (AMD EPYC, Intel Xeon).", "r²SCAN+rVV10 levels of a slab (100 atoms): 91 s on 16 vCPUs (AMD EPYC)."]}